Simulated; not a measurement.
{"formula": "Na5Np3O12", "space_group": "P-62m", "property": "relaxed structure and formation energy", "method": {"name": "r²SCAN+U (U = 1 eV on Np)", "program": "dft", "known_error": "On 18 oxides and halides of Np and Pu in our tests, each left out of the fit of its elements' energies, it missed measured formation enthalpies by 0.04 eV per atom on average, but, partly against estimated enthalpies, it put some halides 0.05 to 0.27 too low."}, "notes": ["A learned potential took the relaxation's first steps, and DFT finished it. No distortion of lower symmetry was looked for, except any that an order of spins or orbitals brings, so the crystal may be unstable against one.", "The values with spin–orbit coupling rest on a further run, with no atom moved and the spins started along c. All the others leave it out.", "The hull is built from a list of measured and predicted phases of these elements, in the same method. Most of those were relaxed by a learned potential and then loosely by DFT, which in a few left the potential's cell as it was.", "The energies of the metals with a U, and of O₂, F₂ and Cl₂, each have a shift that is fitted to measured formation enthalpies.", "The states at the Fermi level are averaged over about 0.1 eV.", "A label such as Na1 counts that element's sites, in the structure's order.", "The formation energy is relative to bcc Na, Np's fitted energy and O₂'s fitted energy.", "Our list of phases has no other structure of this formula, so none was compared.", "The moments on neptunium are the spins alone, without the orbital moment, which opposes the spin and is usually as large or larger. The real moments on neptunium, and their order, may be quite different, or they may vanish.", "Neptunium has no stable isotope, so this crystal is radioactive.", "The formation energy isn't corrected for spin–orbit coupling.", "r²SCAN+U can choose the wrong magnetic order, or give one to a crystal that really has none.", "With a U, an order of the f orbitals can distort a crystal far more than it really does."], "caution": "Some of these results are doubtful; see the notes after them.", "values": {"formation_energy_eV_per_atom": -2.553, "energy_above_hull_meV_per_atom": 48, "band_gap_eV": 0.0, "states_at_fermi_level_per_eV_per_atom": 0.36, "unenhanced_sommerfeld_coefficient_mJ_per_K2_per_mol_of_atoms": 0.84, "density_g_per_cm3": 6.15, "volume_Å3_per_atom": 13.75, "magnetic_order": "ferromagnetic", "kind_of_order_is_decided_in_this_method": false, "net_moment_μB_per_formula_unit": 1.0, "band_gap_with_spin_orbit_eV": 0.0, "states_at_fermi_level_with_spin_orbit_per_eV_per_atom": 0.36, "dimensions_of_bonding": 3, "is_polar": false, "nearest_neighbours_Å": {"Np–O": 1.87, "Na–O": 2.31}, "neighbours": {"Na1": "9 O (3 at 2.54, 3 at 2.55 and 3 at 2.78 Å)", "Na2": "7 O (1 at 2.31, 2 at 2.46 and 4 at 2.53 Å)", "Np1": "6 O (2 at 1.87, 2 at 2.18 and 2 at 2.19 Å, the nearest two 177° apart) [NpO₆ octahedron, uneven bonds, angles 72 to 108°]", "Np2": "6 O (2 at 1.87 and 4 at 2.12 Å, the nearest two 177° apart) [NpO₆ octahedron, uneven bonds, angles 74 to 106°]", "O1": "2 Np at 2.12 and 2.18 Å and 3 Na (1 at 2.31 and 2 at 2.78 Å)", "O2": "2 Np at 2.12 and 2.19 Å (107° apart) and 2 Na at 2.46 Å", "O3 and O4": "1 Np at 1.87 Å and 4 Na at 2.53 to 2.55 Å"}, "shortest_distances_of_other_pairs_Å": {"Na–Na": 3.42, "Np–Np": 3.47, "Na–Np": 3.48}, "lowest_mixture_of_other_formulas": [{"formula": "Na2NpO4", "space_group": "Pbam", "share_of_atoms": 0.7, "formation_energy_eV_per_atom": -2.627, "structure_is_by_analogy": true}, {"formula": "Na2Np2O7", "space_group": "C2/m", "share_of_atoms": 0.275, "formation_energy_eV_per_atom": -2.768, "structure_is_by_analogy": true}, {"formula": "O2", "share_of_atoms": 0.025}], "energy_above_that_mixture_meV_per_atom": 48}, "structure": {"cell": {"a": 9.571, "c": 6.934}, "sites": [["Na", "4h", "1/3", "2/3", 0.2484], ["Na", "6i", 0.2902, 0, 0.2505], ["Np", "3f", 0.6652, 0, 0], ["Np", "3g", 0.6651, 0, 0.5], ["O", "6i", 0.5319, 0, 0.2555], ["O", "6i", 0.799, 0, 0.2557], ["O", "6j", 0.216, 0.442, 0], ["O", "6k", 0.2169, 0.4426, 0.5]], "relaxed_in": "r²SCAN+U (U = 1 eV on Np)", "before_relaxation": {"source": "a calculated one from the Alexandria database", "space_group": "P-62m", "cell": {"a": 9.779, "c": 3.473}, "sites": [["Na", "2c", "1/3", "2/3", 0], ["Na", "3f", 0.2942, 0, 0], ["Np", "3g", 0.6674, 0, 0.5], ["O", "3f", 0.5365, 0, 0], ["O", "3f", 0.7984, 0, 0], ["O", "6k", 0.2153, 0.44, 0.5]]}}, "notes_on_the_results": {"notes": ["The crystal's relaxation began in space group P-62m with 20 atoms in the primitive cell, and didn't keep that symmetry.", "Through its 9 O, Na1 shares faces with 5 Na, edges with 6 Np, and corners with 9 Na. Through its 7 O, Na2 shares faces with 2 Na, edges with 2 Na and 4 Np, and corners with 6 Na and 2 Np. Through its 6 O, each Np shares edges with 8 Na and 2 Np, and corners with 2 Na.", "The relaxed crystal is itself among the listed phases, one from Alexandria.", "The magnetic order is undecided, since the runs disagree on how the lowest states rank.", "Occupations of the f shells' natural orbitals, out of 1 for each spin, with U = 1 eV on Np: Np2, majority 0.56, 0.37, 0.35, 0.28, 0.19 × 2, 0.14 and minority 0.51, 0.32, 0.25, 0.19, 0.16, 0.14, 0.01; Np1, majority 1.00, 0.54, 0.31, 0.24, 0.16, 0.13, 0.08 and minority 0.47, 0.24, 0.20, 0.15, 0.11, 0.08, 0.01. These 5f orbitals are found without spin–orbit coupling, which would mix them, so the real states are combinations of them.", "The electrons with a U may settle in several states, and this is the lowest that a search found in this cell. The orbitals with a U have less symmetry than the starting structure, and the atoms were free to follow.", "Any gap is under 0.05 eV. Its Fermi level lies less than 0.1 eV above a gap of about 0.5 eV, with 1 electron between them for every 40 atoms, and about 0.1 eV below a gap of about 1.1 eV, with 2 holes between them for every 40 atoms.", "The crystal comes out as a metal with its U, which suits insulators: a U favours moments, and an order of charges or orbitals that would open a gap can be missed."]}, "run_times": {"relaxation_and_ground_state": ["The learned potential PET-OMat, first guess at the structure, which DFT may not use (20 atoms): 13 s on 4 vCPUs (AMD EPYC).", "r²SCAN+U single point, 6 runs: from 39 s (20 atoms, 160 k-points, light settings) to 1.9 min (40 atoms, 12 k-points, spin-polarised, light settings) on 4 vCPUs, summing to 8.1 min.", "r²SCAN+U single point, 11 runs (spin-polarised): from 70 s (40 atoms, 80 k-points, light settings) to 6.9 min (20 atoms, 378 k-points) on 16 vCPUs, summing to 35 min.", "r²SCAN+U single point (40 atoms, 252 k-points, spin-polarised): 47 min on 32 vCPUs (Intel Xeon).", "r²SCAN+U search for the lowest filling of the orbitals, 2 runs (spin-polarised, light settings): 89 s (20 atoms, 20 k-points) and 3.6 min (40 atoms, 12 k-points) on 4 vCPUs.", "r²SCAN+U relaxation, 3 runs (spin-polarised): from 2.3 min (20 atoms, 176 k-points, 7 steps) to 30 min (40 atoms, 252 k-points, 8 steps) on 16 vCPUs, summing to 44 min.", "r²SCAN+U single point, with its SCF unconverged (40 atoms, 252 k-points, spin-polarised): 25 min on 16 vCPUs (AMD EPYC).", "r²SCAN+U single point with band energies, 2 runs (40 atoms, 252 k-points, spin-polarised): 4.7 min (bands at 68 k-points) and 9.0 min (bands at 19 k-points) on 16 vCPUs.", "r²SCAN+U single point with density of states (40 atoms, 45 k-points, 360-point k-mesh for the density of states, spin-polarised): 1.9 min on 16 vCPUs (AMD EPYC).", "r²SCAN+U+SOC single point with density of states (40 atoms, 45 k-points, 360-point k-mesh for the density of states): 26 min on 32 vCPUs (Intel Xeon).", "Together these used 72 vCPU-hours."]}}